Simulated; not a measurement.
{"formula": "KPu3Cl8", "space_group": "Pm-3m", "property": "band gap", "method": {"name": "HSE06, without phonons or spin–orbit coupling", "program": "dft"}, "notes": ["HSE06 exaggerates a metal's splitting of the spins, and can make a half-metal of one that really has no such gap, or no moments.", "The calculation keeps the crystal's symmetry, so it could miss a gap that needs orbitals or charges to order, or atoms to pair.", "The remaining notes are on the crystal's structure and ground state.", "A partly filled 5f shell has several states in r²SCAN, and a calculation can end in one that is up to 0.1 eV per atom above the lowest, with another gap and another ranking of the magnetic orders. In our tests, r²SCAN's volumes for metals with moments on plutonium ran from 6% too small to 10% too large. In our tests, r²SCAN put plutonium's dihalides, Pu₂Cl₅ and Pu₂Br₅ 50 to 150 meV per atom below mixtures of the metal and the trihalide. That is doubtful, since a study of the phase diagram of Pu and PuCl₃ found no lower chloride (Los Alamos report LADC-5728).", "The ground state's moments on plutonium are the spins alone, without the orbital moments that spin–orbit coupling brings. The real moments on plutonium, and their order, may be quite different, and in many such metals they vanish.", "Without a U, r²SCAN+rVV10 can turn an insulating oxide or halide with moments into a metal.", "r²SCAN+rVV10 can give a metal moments that are too large, or that the real one lacks, and can choose the wrong order."], "caution": "Some of these results are doubtful; see the notes after them.", "values": {"band_gap_eV": 0.0, "gap_of_one_spin_eV": 6.37}, "structure": {"cell": {"a": 6.867}, "sites": [["K", "1a", 0, 0, 0], ["Pu", "3c", 0, 0.5, 0.5], ["Cl", "8g", 0.2567, 0.2567, 0.2567]], "relaxed_in": "r²SCAN+rVV10", "starting_structure": "a calculated one from the Alexandria database"}, "ground_state": {"method": "r²SCAN+rVV10", "program": "dft", "energy_above_hull_meV_per_atom": 0, "band_gap_eV": 0.0, "band_gap_with_spin_orbit_eV": 0.0, "magnetic_order": "ferromagnetic"}, "notes_on_the_results": {"notes": ["It is a half-metal in HSE06: the minority spin has a gap of 6.37 eV, with the Fermi level about 4.3 eV above the gap's lower edge.", "HSE06's state is the lower of two that were found with the d or f orbitals filled differently, by 4 meV per atom.", "In r²SCAN+rVV10 it is a half-metal too.", "The remaining notes are on the crystal's structure and ground state.", "The crystal's relaxation moved far from the starting structure.", "The crystal's relaxation began in space group R-3m with 12 atoms in the primitive cell, and ended within 0.03 Å of the higher symmetry of space group Pm-3m.", "The crystal's strongest bonds, judged by their lengths, formed layers before its relaxation, and now form a three-dimensional network.", "The ground state's Fermi level lies less than 0.1 eV below a gap of about 0.6 eV, with 1 hole between them for every 12 atoms. DFT can miss strong correlation in the 5f bands of plutonium, so the real states at the Fermi level may be quite different."], "on_the_method": {"known_error": "In our tests HSE06 and r²SCAN disagreed on which magnets are half-metals, as on Co₂MnSi and Co₂FeSi, and we have no test of one spin's gap against measurement."}}, "run_times": {"this_property": ["HSE06 single point with band energies (12 atoms, 54 k-points, bands at 6 k-points, spin-polarised): 9.0 min on 16 vCPUs (Intel Xeon).", "HSE06 single point with band energies (12 atoms, 54 k-points, bands at 6 k-points, spin-polarised): 26 min on 32 vCPUs (Intel Xeon).", "PBEsol+U single point, 4 runs (12 atoms, 3×3×3 k-mesh, spin-polarised): 21 to 51 s each on 4 vCPUs (Intel Xeon), summing to 2.2 min.", "PBEsol+U search for the lowest filling of the orbitals (12 atoms, 3×3×3 k-mesh, spin-polarised, light settings): 5.8 min on 4 vCPUs (Intel Xeon).", "Together these used 17 vCPU-hours."]}}